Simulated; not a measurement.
{"what": "Modifying a surface, as before an etch: added H, on bare ZrN(100)", "coverage": "12 H atoms in the cell, which is 14.3 per nm², or 3/2 for each (1×1) cell of the unreconstructed face", "series": "The coverage changes, through 1, 2, 4, 6, 8, 12, 16 and 24 in the cell.", "method": "Plane-wave PAW DFT in our DFT code, with a smooth cutoff centred on 570 eV, a shifted 4×4 mesh, a dipole correction, and Gaussian smearing of 0.2 eV, extrapolated to zero. Slabs and gases were relaxed in r²SCAN+rVV10. RPBE and rev-vdW-DF2 are single points on the r²SCAN+rVV10 structures and lattice, and of those only rev-vdW-DF2 has dispersion. The cell keeps the untreated lattice, so a modified layer can be strained. Energies have no zero-point, thermal or spin–orbit terms, and none is a barrier. Each slab's energy had a search for lower electronic states, spin-polarised ones included. Each gas is the lowest of a few shapes, in each functional's own lowest spin, which needn't be the measured ground state.", "starting_surface": "Zr₃₂N₃₂, over 83.8 Å². The slab was cut from the bulk crystal, with 4 atomic layers. The lowest 2 are held at the bulk's places.", "search": "Basin hopping with short anneals, on the learned potentials PET-MAD-XS and PET-MAD-S (1.6), which have no spin, tried 15,560 structures, with the added atoms on the surface, in its bonds and beneath it. From the lowest, 400 more were tried on another learned potential. The lowest structures on like materials and with other added elements were also tried here, first on a learned potential. The surface's own atoms could move, but none was added or lost. A structure didn't count if a molecule had come off (but for a hydride that hydrogen bonds hold), if two like added atoms had bonded, if one lay among the held atoms, or if it stood over 6 Å above the starting top. DFT calculated 20 of them and relaxed 13, with PET-MAD-S choosing the optimiser's steps. DFT ranked them without spin, apart from the few that had a search for lower states. The lowest in this cell needn't be the real surface's form, nor one that it can reach.", "known_errors": "This surface's values haven't been checked against measurements. On elemental metals, r²SCAN+rVV10 overbound 14 measured adatoms by a mean 12% of their bonds (0.41 eV), and RPBE erred by 5%. Against nine measured enthalpies of reactions among main-group gases, the bare electronic energies were off by a mean 2% (0.16 eV) in r²SCAN+rVV10, 8% in RPBE, 5% in rev-vdW-DF2 and 2% in HSE06. Against four of tungsten's fluorides, which also lack spin–orbit coupling, r²SCAN+rVV10 overbound by a mean 7% (0.9 eV). Removal energies haven't been checked against measurements, and aren't etch rates. They can jump by several eV between coverages, with how well the hole heals. Of about 1,600 whose remaining atoms another calculation also reached, a fifth were over 10% lower with the rest in its lowest known form. RPBE's removal energies can be far below the others'. In one test each on Si, TiN and HfO₂, relaxing the slabs in RPBE at its own volume raised them by 1, 5 and 19% (up to 0.65 eV), which closed under a fifth of that difference. A second search, twice as hard and from another seed, ended over 0.05 eV a cell above or below the first in 3 of 78 plain overlayers, and in 33 of 76 rebuilt layers. Those 33 differed by a median 3% of the mean reaction energy (0.04 eV), and four by over 10%. On the same structures and one k-point, VASP differed from our DFT code by a mean 0.7% in both 173 reaction energies (0.01 eV) and 100 removal energies (0.03 eV). Lower structures can still have been missed. A rebuilt layer's shift of levels depends on the structure that its search ended in, which all the methods share. In 76 such layers a second search moved it by a mean 22% (0.24 eV) in r²SCAN+rVV10, and by up to 2 eV, with a change of sign. It moved 78 plain overlayers' shifts by a mean 4%, and seven of those by 0.05 to 0.5 eV.", "lowest_structure_in_r²SCAN+rVV10": "Back bonds broken in the cell: 6. Added atoms that lie beneath a neighbour, other than H on N, O or a halogen: 0. New bonds among the surface's own atoms: 1 Zr–N. Formed, and still on the surface: 1 NH₃ (1 bonded to an atom of the surface).", "reaction_energies_eV (negative is downhill)": [{"reaction": "1/2 H₂(g) → H(surface)", "mean_from_the_starting_surface": {"r²SCAN+rVV10": -0.13, "RPBE": 0.06, "rev-vdW-DF2": -0.04}, "methods_on_its_sign": "they disagree, though the two with dispersion agree", "mean_from_8_to_12_in_the_cell": {"r²SCAN+rVV10": -0.1, "RPBE": -0.05, "rev-vdW-DF2": -0.1}}, {"reaction": "H(g) → H(surface)", "mean_from_the_starting_surface": {"r²SCAN+rVV10": -2.47, "RPBE": -2.23, "rev-vdW-DF2": -2.46}, "methods_on_its_sign": "they agree"}], "taking_off_an_atom": {"about": "The energy to take one atom of the surface into the gas, alone or with ligands from within 5 Å. PET-MAD-S ranked up to 12 unlike atoms that have enough within that reach, mostly with only their own and the nearest others, and DFT relaxed what the easiest of those left behind. That had no further search, so each value is an upper bound on its reaction's energy in this cell. A lone atom was taken from a modified site. Bonds and moves are net changes, since a like atom can drop into the hole. Only these products were tried.", "from_this_surface": [{"leaves_as": "Zr(g)", "its_unpaired_electrons_in_r²SCAN+rVV10": 4, "energy_eV": {"r²SCAN+rVV10": 8.75, "RPBE": 7.99, "rev-vdW-DF2": 9.37}, "methods_on_the_sign": "they agree", "bonds_cut": {"Zr–N": 4, "Zr–H": 4}, "net_bonds_gained_by_the_rest": {"Zr–H": 2}, "atoms_tried": 7, "largest_move_of_the_rest_Å": 2.44}, {"leaves_as": "NH₃(g)", "its_unpaired_electrons_in_r²SCAN+rVV10": 0, "energy_eV": {"r²SCAN+rVV10": 1.68, "RPBE": 1.06, "rev-vdW-DF2": 1.56}, "methods_on_the_sign": "they agree", "bonds_cut": {"Zr–N": 1}, "its_ligands": "It had 3 of its 3 ligands already.", "atoms_tried": 8, "largest_move_of_the_rest_Å": 0.11}], "from_the_starting_surface": [{"leaves_as": "Zr(g)", "its_unpaired_electrons_in_r²SCAN+rVV10": 4, "energy_eV": {"r²SCAN+rVV10": 8.88, "RPBE": 8.31, "rev-vdW-DF2": 9.48}, "methods_on_the_sign": "they agree", "bonds_cut": {"Zr–N": 5}, "atoms_tried": 1, "largest_move_of_the_rest_Å": 0.18}]}, "the_modified_layer": {"about": "All in r²SCAN+rVV10, as means over each group. For the surface's own atoms, two numbers are the values before and after the modification. Bonds are judged by distance. A back bond joins two of the starting surface's atoms, other than H and terminal groups, and counts as broken once it's 25% longer or another atom has gone into it. ICOHP (more negative for a stronger covalent bond, and not a bond energy) and the bond order ICOBI come from our DFT code's own, still provisional projection, and compare only between bonds of the same elements. Bader's charges are left out where their basins are in doubt. Löwdin's depend on the projection, and show only trends.", "added_atoms": [{"atoms": "8 H, bonded to 2 Zr", "height_over_those_Å": 1.3, "Bader_charge_e": -0.56, "Löwdin_charge_e": -0.26, "H–Zr": {"length_Å": 2.087, "range_Å": [2.0, 2.14], "ICOHP_eV": -2.09, "ICOBI": 0.39}}, {"atoms": "3 H, bonded to 1 N", "height_over_those_Å": 0.37, "Bader_charge_e": 0.41, "Löwdin_charge_e": 0.35, "H–N": {"length_Å": 1.019, "ICOHP_eV": -8.84, "ICOBI": 0.85}}, {"atoms": "1 H, bonded to 4 Zr", "height_over_those_Å": 0.2, "Bader_charge_e": -0.74, "Löwdin_charge_e": -0.19, "H–Zr": {"length_Å": 2.266, "range_Å": [2.02, 2.42], "ICOHP_eV": -1.22, "ICOBI": 0.18}}], "lowest_and_highest_added_atom_over_the_starting_top_Å": [-0.31, 2.85], "mean_distance_to_the_nearest_like_added_atom_Å": {"H": 2.15}, "the_surface's_atoms": [{"atoms": "1 lifted N, bonded to 3 H of the added atoms", "rise_Å": 2.31, "Bader_charge_e": [-1.93, -1.19], "change_of_Löwdin_charge_e": 0.13, "back_bonds_an_atom": {"before": 5.0, "kept": 0.0, "broken": 5.0, "new": {"Zr": 1.0}}}, {"atoms": "2 Zr, bonded to 1 H of the added atoms", "rise_Å": 0.06, "Bader_charge_e": [1.95, 2.0], "change_of_Löwdin_charge_e": 0.01, "back_bonds_an_atom": {"before": 5.5, "kept": 5.0, "broken": 0.5}, "kept_back_bonds": {"to": "N", "length_Å": [2.278, 2.272], "ICOHP_eV": [-3.44, -3.51], "ICOBI": [0.505, 0.512]}}, {"atoms": "3 Zr, bonded to 2 H of the added atoms", "rise_Å": 0.17, "Bader_charge_e": [1.99, 2.11], "change_of_Löwdin_charge_e": 0.07, "back_bonds_an_atom": {"before": 5.0, "kept": 4.3, "broken": 0.7}, "kept_back_bonds": {"to": "N", "length_Å": [2.263, 2.278], "ICOHP_eV": [-3.71, -3.57], "ICOBI": [0.586, 0.556]}}, {"atoms": "3 Zr, bonded to 4 H of the added atoms", "rise_Å": 0.44, "Bader_charge_e": [1.99, 2.13], "change_of_Löwdin_charge_e": 0.05, "back_bonds_an_atom": {"before": 5.0, "kept": 4.0, "broken": 1.0}, "kept_back_bonds": {"to": "N", "length_Å": [2.272, 2.397], "ICOHP_eV": [-3.67, -2.76], "ICOBI": [0.576, 0.44]}}], "broken_back_bonds_in_the_cell": 6}, "levels_eV": {"work_function_before_and_after": {"r²SCAN+rVV10": [2.29, 3.76], "RPBE": [2.13, 3.64], "rev-vdW-DF2": [2.72, 4.0]}, "its_change": {"r²SCAN+rVV10": 1.48, "RPBE": 1.51, "rev-vdW-DF2": 1.28}}, "other_structures": {"others_that_r²SCAN+rVV10_relaxed_to_within_0.01_to_0.2_eV_a_cell": 5, "some_with_other_sites_or_bonds (which needn't be the next lowest)": [{"r²SCAN+rVV10_energy_above_this_one_eV_a_cell": 0.68, "added_atoms": "11 H bonded to 2 Zr; 1 H bonded to 1 N. Broken bonds of the surface's own: 0."}]}, "structure": {"about": "Relaxed in r²SCAN+rVV10, in Cartesian Å, and without its 32 deepest atoms.", "cell": [[9.154, 0.0, 0.0], [0.0, 9.154, 0.0], [0.0, 0.0, 26.0]], "added": ["H 0.52 4.85 11.77", "H 8.05 4.64 11.54", "H 9.06 3.36 11.46", "H 3.37 5.82 10.57", "H 5.88 3.33 10.57", "H 5.91 5.84 10.56", "H 3.36 3.39 10.55", "H 7.99 1.26 10.52", "H 1.23 8.14 10.27", "H 1.42 1.15 10.24", "H 3.37 8.34 10.17", "H 2.23 0.00 8.61"], "others": ["N 8.98 4.35 11.22", "Zr 4.62 4.59 9.42", "Zr 9.14 0.11 9.12", "Zr 2.37 6.89 9.08", "Zr 6.86 2.29 9.04", "Zr 2.33 2.44 8.97", "Zr 6.82 6.79 8.88", "Zr 9.13 4.60 8.85", "Zr 4.64 9.11 8.82", "N 6.81 9.08 8.81", "N 9.06 6.81 8.78", "N 2.23 4.61 8.75", "N 4.57 2.20 8.74", "N 6.90 4.55 8.70", "N 9.15 2.42 8.70", "N 4.62 6.80 8.66", "N 9.15 0.02 6.74", "N 6.86 2.28 6.70", "N 2.28 6.87 6.69", "N 2.30 2.32 6.68", "N 6.86 6.85 6.66", "N 4.60 9.15 6.65", "N 4.58 4.56 6.64", "N 9.15 4.59 6.63", "Zr 0.02 6.90 6.59", "Zr 2.26 0.00 6.59", "Zr 2.31 4.61 6.58", "Zr 4.57 2.31 6.57", "Zr 0.01 2.28 6.57", "Zr 6.89 9.15 6.56", "Zr 4.55 6.82 6.55", "Zr 6.84 4.55 6.55"]}, "run_times": ["r²SCAN+rVV10 relaxation of the starting surface in our DFT code, with other functionals' single points (64 atoms): 1,320 s on 16 vCPUs (AMD EPYC).", "r²SCAN+rVV10 relaxations of a gas in our DFT code, with other functionals' single points, 4 runs (1 to 4 atoms): 29 to 553 s each on 8 vCPUs (AMD EPYC, Intel Xeon).", "relaxations with the treatment undone, on the learned potential PET-MAD-S (1.6): 35 s on 32 vCPUs (AMD EPYC 9755).", "r²SCAN+rVV10 relaxations of the surfaces that products leave behind, in our DFT code, with other functionals' single points, 2 runs (63 to 72 atoms): 654 to 2,222 s each on 32 vCPUs (Intel Xeon, Intel Xeon 6975P-C).", "basin hopping on the learned potentials PET-MAD-XS and PET-MAD-S (1.6), 2 runs (76 atoms): 1,296 to 1,728 s each on 16 vCPUs (AMD EPYC).", "random changes to structures, with no calculation, 2 runs: 6 s each on 4 vCPUs (Intel Xeon).", "relaxations with a learned potential, and not DFT, 4 runs (76 atoms): 2 to 13 s each on one shared H100.", "r²SCAN+rVV10 relaxations of a coverage's candidates in our DFT code, with other functionals' single points (76 atoms): 2,953 s on 32 vCPUs (AMD EPYC)."]}